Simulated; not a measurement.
{"formula": "CaSnF6", "space_group": "Fm-3m", "property": "elastic stiffness", "method": {"name": "r²SCAN, from the stresses under strains of about 1% with the atoms relaxed, at 0 K", "program": "dft", "known_error": "In our tests of r²SCAN on semiconductors and insulators without moments, the bulk modulus was typically 6% from the measured one (167 crystals), and the shear modulus 4%, mostly too high (57)."}, "notes": ["The constants are the independent ones, in Voigt's notation.", "The first three moduli are a polycrystal's, as Hill's means of Reuss's and Voigt's bounds, and they give the sound speeds and the Debye temperature. The hydrostatic bulk modulus is a single crystal's, in the limit of zero pressure. The minimum conductivity is Cahill's estimate of what vibrations alone would carry in the same solid fully disordered, at high temperature, and isn't the crystal's.", "An elastically stable crystal can still have unstable vibrations.", "The values leave out spin–orbit coupling.", "The remaining notes are on the crystal's structure and ground state.", "The gap of a halide in r²SCAN is typically 25 to 35% too narrow, by our tests."], "caution": "Some of these results are doubtful; see the notes after them.", "structure": {"cell": {"a": 8.427}, "sites": [["Ca", "4a", 0, 0, 0], ["Sn", "4b", 0.5, 0.5, 0.5], ["F", "24e", 0.2664, 0, 0]], "relaxed_in": "r²SCAN", "starting_structure": "a calculated one from the Materials Project"}, "values": {"bulk_modulus_GPa": 61.7, "shear_modulus_GPa": 24.7, "young_modulus_GPa": 65.3, "poisson_ratio": 0.32, "elastically_stable": true, "elastic_constants_GPa": {"C11": 163, "C12": 11.2, "C44": 8.9}, "density_g_per_cm3": 3.03, "hydrostatic_bulk_modulus_GPa": 61.7, "bulk_modulus_bounds_GPa": [61.7, 61.7], "shear_modulus_bounds_GPa": [13.7, 35.6], "universal_anisotropy_index": 8.0, "bulk_over_shear_modulus": 2.5, "young_moduli_along_x_y_z_GPa": [161, 161, 161], "linear_compressibilities_along_x_y_z_per_TPa": [5.4, 5.4, 5.4], "longitudinal_sound_speed_km_per_s": 5.59, "transverse_sound_speed_km_per_s": 2.86, "mean_sound_speed_km_per_s": 3.2, "debye_temperature_K": 359, "minimum_lattice_thermal_conductivity_W_per_m_K": 0.89}, "ground_state": {"method": "r²SCAN", "program": "dft", "energy_above_hull_meV_per_atom": 0, "magnetic_order": "none"}, "notes_on_the_results": {"notes": ["The crystal is so anisotropic that its polycrystal's shear modulus, and what follows from that, is only a rough guide."]}, "run_times": {"this_property": ["r²SCAN relaxation in a fixed cell for the elastic constants, 2 runs (8 atoms, 5×5×5 k-mesh): 6 s (4 steps) and 16 s (5 steps) on 16 vCPUs (AMD EPYC)."]}}